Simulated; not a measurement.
{"formula": "MgSiN2", "space_group": "I-42d", "property": "Seebeck coefficient against doping and temperature", "of": {"carriers": "holes"}, "method": {"name": "Boltzmann equation at a constant relaxation time, on r²SCAN's bands with spin–orbit coupling", "program": "The DFT code and BoltzTraP2 26.3.1", "known_error": "In our only tests with gaps over 1 eV in r²SCAN, on three oxides and TiCoSb, whose gaps reach 2.2 eV, it fell short of all 14 measured coefficients, typically by a third."}, "notes": ["BoltzTraP2 interpolated the bands from 174 k-points that symmetry leaves distinct, and misses further points near the edges by about 3 meV.", "Each mass is that of one parabolic band with as many holes and the same conductivity or Seebeck coefficient.", "The values without an axis are for grains of all orientations side by side.", "While one sign of carrier conducts, the coefficient depends on how the relaxation time changes with energy, and not on its length. The second set of values has scattering in proportion to the density of states, which in doped crystals missed measurements by more, nearly always falling short, and sometimes had the wrong sign.", "Doping only moves the Fermi level in the static crystal's bands, which is crude at 10²¹ per cm³. Phonon drag and polarons are left out, and whether the crystal can be so doped or so heated isn't calculated.", "The remaining notes are on the crystal's structure and ground state.", "The gap in r²SCAN is typically 20 to 30% too narrow, by our tests."], "caution": "Some of these results are doubtful; see the notes after them.", "structure": {"cell": {"a": 4.592, "c": 8.012}, "sites": [["Mg", "4a", 0, 0, 0], ["Si", "4b", 0, 0, 0.5], ["N", "8d", 0.3126, 0.25, 0.125]], "relaxed_in": "r²SCAN", "starting_structure": "a calculated one from the Materials Project"}, "values": {"net_doping_per_cm3": [1e+18, 1e+19, 1e+20, 1e+21], "seebeck_coefficient_microvolt_per_K": {"300 K": [698, 500, 307, 146], "600 K": [817, 619, 422, 234], "900 K": [878, 680, 482, 287]}, "seebeck_coefficient_with_scattering_by_density_of_states_microvolt_per_K": {"300 K": [611, 413, 220, 59], "600 K": [723, 525, 328, 143], "900 K": [797, 599, 401, 211]}, "seebeck_coefficient_by_axis_microvolt_per_K": {"a": {"300 K": [698, 501, 308, 148], "600 K": [818, 620, 423, 235], "900 K": [879, 680, 482, 288]}, "c": {"300 K": [697, 500, 306, 143], "600 K": [816, 617, 420, 232], "900 K": [876, 678, 480, 286]}}, "conductivity_over_relaxation_time_1e18_per_ohm_m_s": {"300 K": [0.016, 0.16, 1.6, 14], "600 K": [0.011, 0.11, 1.1, 10], "900 K": [0.0081, 0.081, 0.81, 7.7]}, "conductivity_over_relaxation_time_by_axis_1e18_per_ohm_m_s": {"a": {"300 K": [0.015, 0.15, 1.5, 13], "600 K": [0.01, 0.1, 1.0, 9.4], "900 K": [0.0076, 0.076, 0.76, 7.2]}, "c": {"300 K": [0.018, 0.18, 1.8, 16], "600 K": [0.012, 0.12, 1.2, 11], "900 K": [0.0092, 0.092, 0.91, 8.7]}}, "fermi_level_below_the_valence_band_top_eV": {"300 K": [-0.14, -0.08, -0.02, 0.06], "600 K": [-0.36, -0.24, -0.12, 0.01], "900 K": [-0.61, -0.43, -0.25, -0.07]}, "conductivity_mass_in_electron_masses": {"300 K": [1.8, 1.8, 1.8, 2.0], "600 K": [2.6, 2.6, 2.6, 2.8], "900 K": [3.5, 3.5, 3.5, 3.6]}, "seebeck_mass_in_electron_masses": {"300 K": [4.9, 4.9, 5.0, 5.9], "600 K": [6.1, 6.1, 6.2, 6.4], "900 K": [6.5, 6.5, 6.5, 6.6]}, "highest_power_factor_over_relaxation_time_1e10_W_per_m_K2_s": {"300 K": 30, "600 K": 55, "900 K": 64}, "doping_at_that_power_factor_per_cm3": {"300 K": 1e+21, "600 K": 1e+21, "900 K": 1e+21}, "seebeck_coefficient_at_that_power_factor_microvolt_per_K": {"300 K": 146, "600 K": 234, "900 K": 287}, "gap_of_these_bands_eV": 4.05}, "ground_state": {"method": "r²SCAN", "program": "dft", "energy_above_hull_meV_per_atom": 33, "magnetic_order": "none"}, "notes_on_the_results": {"notes": ["The bands have a gap of 4.05 eV, against a gap of 4.05 eV without spin–orbit coupling.", "Within 0.3 eV of their top, the valence bands have maxima at a point near k = (0.3, 0, 0.99) (4 valleys), at the zone-boundary point k = (0.5, 0, 0.5) (4 valleys, 0.08 eV lower), at the zone-boundary point k = (0, 0, 1) (one valley, 0.16 eV lower), at Γ (one valley, 0.23 eV lower) and further off at other points. Here k is in the reciprocal axes of the conventional cell. Valleys with a barrier of under 15 meV between them count as one.", "The highest power factor is sought among the dopings of 10¹⁷ to 10²¹ per cm³ that give the coefficient the carriers' own sign, and leave the Fermi level within 0.5 eV of the gap. At 300, 600 and 900 K it is still rising at one of those limits.", "The remaining notes are on the crystal's structure and ground state.", "The crystal lies 33 meV per atom above another structure of this formula, one from the Materials Project in space group Pna2_1."]}, "run_times": {"this_property": ["r²SCAN+SOC single point with band energies, 2 runs (8 atoms, 5×5×5 k-mesh): 6 s (bands at 50 k-points) and 11 s (bands at 139 k-points) on 16 vCPUs (AMD EPYC).", "r²SCAN+SOC single point with band energies (8 atoms, 5×5×5 k-mesh, bands at 25 k-points): 11 s on 4 vCPUs (AMD EPYC).", "BoltzTraP2, band interpolation and Boltzmann transport (8 atoms, 14 bands, 174 irreducible k-points): 12 s on 4 vCPUs (AMD EPYC).", "BoltzTraP2, band interpolation and search for valleys (8 atoms, 14 bands, 174 irreducible k-points): 4 s on 4 vCPUs (AMD EPYC).", "Together these used 6.3 vCPU-minutes."]}}